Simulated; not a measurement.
{"formula": "ScCrTeO6", "space_group": "P-31c", "property": "band gap and magnetic moments under pressure", "method": {"name": "r²SCAN+U (U = 1 eV on Cr), from cells of slightly less and more volume with the shape and atoms relaxed, at 0 K", "program": "dft", "known_error": "In our tests of r²SCAN on nine mostly stiff crystals without moments, the gap's dE/d ln V was on average 1.0 eV from the measured one and its dE/dP 7 meV per GPa, though a soft crystal's error per GPa can be many times that, and those tests say nothing of a magnet's slopes."}, "notes": ["The slopes leave out spin–orbit coupling, which can change them.", "The remaining notes are on the crystal's structure and ground state.", "In our tests on oxides, the gap in r²SCAN with a U missed measured ones by 0.5 eV on average, and was about as often too wide as too narrow.", "r²SCAN+U can choose the wrong magnetic order, or give one to a crystal that really has none."], "structure": {"cell": {"a": 5.056, "c": 9.101}, "sites": [["Sc", "2b", 0, 0, 0], ["Cr", "2c", "1/3", "2/3", 0.25], ["Te", "2d", "2/3", "1/3", 0.25], ["O", "12i", 0.0085, 0.3537, 0.6341]], "relaxed_in": "r²SCAN+U (U = 1 eV on Cr)", "starting_structure": "a calculated one from the Open Quantum Materials Database"}, "values": {"gap_slope_with_pressure_meV_per_GPa": 10.8, "gap_slope_with_log_volume_eV": -1.88, "least_direct_gap_slope_with_log_volume_eV": -1.97, "log_moment_slope_with_log_volume": 0.12, "hydrostatic_bulk_modulus_GPa": 174}, "ground_state": {"method": "r²SCAN+U", "program": "dft", "energy_above_hull_meV_per_atom": 21, "band_gap_eV": 2.76, "band_gap_with_spin_orbit_eV": 2.77, "magnetic_order": "antiferromagnetic"}, "notes_on_the_results": {"notes": ["With 2% less and more volume (steps of 0.02 in ln V), and the shape and atoms relaxed, in the same magnetic order, the pressure changes by +3.62 and −3.32 GPa, which is a bulk modulus of 174 GPa. Each 1% of volume changes a by 0.23% and c by 0.54%.", "The r²SCAN+U gap changes by +36 meV when squeezed and by −39 meV when stretched, so dE/d ln V is −1.88 eV and dE/dP is 10.8 meV per GPa.", "The least direct gap changes by +38 meV when squeezed and by −41 meV when stretched, so its dE/d ln V is −1.97 eV and its dE/dP is 11.3 meV per GPa.", "The integral of the spin density's size, which is 0.35 μB per atom, changes by −0.24% when squeezed and by +0.25% when stretched, so d ln m/d ln V is 0.12."]}, "run_times": {"this_property": ["r²SCAN+U relaxation in a fixed cell, 7 runs (36 atoms, 90 k-points, spin-polarised): from 46 s (2 steps) to 1.7 min (5 steps) on 16 vCPUs (AMD EPYC), summing to 8.8 min.", "r²SCAN+U single point with band energies, 3 runs (36 atoms, 90 k-points, bands at 58 k-points, spin-polarised): 47 to 58 s each on 16 vCPUs (AMD EPYC), summing to 2.7 min.", "Together these used 3.1 vCPU-hours."]}}